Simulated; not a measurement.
{"formula": "Ag2TcI6", "space_group": "R-3", "property": "magnetic ordering temperature, exchange couplings and magnons", "method": {"name": "r²SCAN+rVV10 fit to collinear orders' energies, with a classical Monte Carlo", "program": "The DFT code and UppASD 6.0.2", "known_error": "On insulators in our tests, it came within a quarter of the measured ordering temperature for 8 of 17, and was mostly too high."}, "notes": ["These values belong to the calculated collinear order, which may well not be the real one, and another order would have others.", "The couplings are from the energies of collinear orders, with the relaxed crystal held. 10 runs were made, in cells of up to 36 atoms. The k-meshes have 16 to 36 points.", "The model leaves out anisotropy, which can hold a collinear order against a small gain.", "The Curie–Weiss temperature is much rougher than an ordering temperature, and can have the wrong sign where couplings compete.", "A coupling's neighbours are the number of such pairs that an atom of its first site has, on average.", "With the same couplings, quantum spins S would have mean-field and Curie–Weiss temperatures (S + 1)/S times as large as these classical ones.", "The values leave out spin–orbit coupling.", "The remaining notes are on the crystal's structure and ground state.", "Without a U, the gap in r²SCAN+rVV10 of a compound with moments on an open d shell can be several times too narrow.", "r²SCAN+rVV10 can choose the wrong magnetic order, or give one to a crystal that really has none."], "caution": "Some of these results are doubtful; see the notes after them.", "values": {"neel_temperature_K": null, "mean_field_temperature_K": null, "curie_weiss_temperature_K": -153, "model_keeps_the_order": false, "magnon_bandwidth_meV": null, "mean_spins_with_what_they_induce_μB": {"Tc": 3.0}, "chief_couplings": [{"pair": "Tc–Tc", "distance_Å": 7.28, "neighbours": 6, "spins": "67% opposed", "J_meV": -5.51}, {"pair": "Tc–Tc", "distance_Å": 7.72, "neighbours": 6, "spins": "67% opposed", "J_meV": -1.07}]}, "structure": {"cell": {"a": 7.279, "c": 19.433}, "sites": [["Ag", "6c", 0, 0, 0.3192], ["Tc", "3a", 0, 0, 0], ["I", "18f", 0.0172, 0.3136, 0.0829]], "relaxed_in": "r²SCAN+rVV10", "starting_structure": "a calculated one, made by putting other elements into a structure from the Materials Project or the Crystallography Open Database and relaxing it with the learned potential PET-OMat"}, "ground_state": {"method": "r²SCAN+rVV10", "program": "dft", "energy_above_hull_meV_per_atom": 0, "magnetic_order": "antiferromagnetic"}, "notes_on_the_results": {"notes": ["They are fitted to E = −Σ J e·e over pairs of unit vectors, so a positive J favours parallel spins. There are 2 couplings, out to 7.7 Å, which take in those of longer bonds. The fit misses the energies by 0.41 meV per spin, where those energies span 27 meV per spin. So large a misfit could hide weak couplings that matter, so the results are rough.", "All of one atom's couplings add up to: Tc +13.2 meV. In such a sum each counts as positive where it favours this order. In the model, parallel spins lie 26 meV per spin above this order, with the structure held.", "Cooled in UppASD, the model ends in a spiral or canted state, 1.8 meV per spin below this order. That gain is 21.3% of the cooled state's energy. In that state the Tc–Tc pairs at 7.28 Å that are parallel in this order have a mean cosine of −0.50, and the Tc–Tc pairs at 7.28 Å that are opposed in this order have a mean cosine of −0.48.", "In a classical Monte Carlo (UppASD) the cooled state orders at 21 K, against 65 K in mean field. Since that state isn't the collinear order that was calculated, neither of its temperatures is given as a value. In one direction the order has next to no stiffness, so the Monte Carlo's figure depends much on the shape of the sample that was simulated, and isn't given as a value.", "The remaining notes are on the crystal's structure and ground state.", "The crystal's relaxation moved far from the starting structure.", "A non-collinear magnetic order, of which none was calculated, is likely to be lower."]}, "run_times": {"this_property": ["r²SCAN+rVV10 single point, 10 runs (spin-polarised): from 6 s (18 atoms, 32 k-points) to 70 s (36 atoms, 16 k-points) on 16 vCPUs, summing to 4.1 min.", "UppASD, classical Heisenberg Monte Carlo temperature scan with the model's ground state (2 spins and 12 couplings per cell, supercells of some thousands of spins): 32 s on 16 vCPUs (Intel Xeon).", "Together these used 74 vCPU-minutes."]}}